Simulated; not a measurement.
{"formula": "C26H22N6", "space_group": "P-1", "property": "orbital make-up of the electronic states", "method": {"name": "r²SCAN+rVV10, with Löwdin's projections of the states", "program": "our DFT code", "known_error": "In our tests on 61 crystals, our DFT code and VASP agreed within 0.05 eV on a centre and 1 point on a share nine times in ten, but another choice of orbitals often changes a share by 10 to 60% of itself, and typically moves a centre by 0.1 eV, or by 0.3 for an early metal's d and 0.7 for a metal's p."}, "notes": ["Our DFT code projects the states on free atoms' orbitals, made orthogonal by Löwdin's method, and our own script averages over energy, so counts and shares are approximate.", "A shell's centre is the mean energy of the middle 80% of its filled states, over all its element's atoms, and its marks are the means around their 10% and 90% points. Its count includes its share of the bonds, so a formally empty shell has one too.", "What a shell has below the lowest energy that is counted, as in the 2s bands of N, O and F, is left out, so its count can be short.", "Energies are from the valence-band top, and states are counted down to −12 eV. A shell may have gaps between its marks, so its centre is a mean and needn't be a level. Weight in a distant band can pull a mark far out, and the centre too.", "The shares of the highest filled and the lowest empty state are means over any states that are degenerate with them. Those within 0.3 eV can differ, since a flatter band nearby can outweigh that state.", "The rest of the states lies in shells that aren't named, such as most elements' outer s, or in no orbital, as between the atoms.", "The remaining notes are on the crystal's structure and ground state.", "In a crystal of molecules, the gap in r²SCAN+rVV10 was typically 35 to 45% narrower than by G₀W₀ in our tests."], "values": {"filled_shells": {"C 2p": {"electrons_per_atom": 2.8, "centre_eV": -5.01, "lower_mark_eV": -9.3, "upper_mark_eV": -1.2}, "H 1s": {"electrons_per_atom": 0.7, "centre_eV": -5.59, "lower_mark_eV": -9.9, "upper_mark_eV": -3.2}, "N 2p": {"electrons_per_atom": 3.3, "centre_eV": -4.39, "lower_mark_eV": -9.4, "upper_mark_eV": -0.8}}, "shares_within_0.3_eV_of_the_valence_band_top_percent": {"C 2p": 63, "N 2p": 31, "H 1s": 5, "the rest": 1}, "shares_within_0.3_eV_of_the_conduction_band_bottom_percent": {"C 2p": 51, "N 2p": 45, "H 1s": 1, "the rest": 3}, "shares_of_the_highest_filled_state_percent": {"C 2p": 62, "N 2p": 30, "H 1s": 7, "the rest": 1}, "shares_of_the_lowest_empty_state_percent": {"C 2p": 50, "N 2p": 45, "H 1s": 1, "the rest": 4}}, "structure": {"cell": {"a": 5.501, "b": 7.764, "c": 11.705, "alpha": 97.44, "beta": 103.01, "gamma": 91.71}, "sites": [["C", "2i", 0.0212, 0.3976, 0.1832], ["C", "2i", 0.0239, 0.3078, 0.2789], ["C", "2i", 0.018, 0.0865, 0.8629], ["C", "2i", 0.0164, 0.9837, 0.5602], ["C", "2i", 0.1324, 0.9223, 0.3708], ["C", "2i", 0.1501, 0.8829, 0.2505], ["C", "2i", 0.1939, 0.8614, 0.6039], ["C", "2i", 0.1922, 0.7842, 0.7129], ["C", "2i", 0.195, 0.6077, 0.9061], ["C", "2i", 0.3223, 0.8285, 0.4329], ["C", "2i", 0.3637, 0.3722, 0.6264], ["C", "2i", 0.4092, 0.7872, 0.802], ["C", "2i", 0.4093, 0.7018, 0.8991], ["H", "2i", 0.0006, 0.046, 0.1174], ["H", "2i", 0.0264, 0.8247, 0.0656], ["H", "2i", 0.1877, 0.4722, 0.1789], ["H", "2i", 0.1943, 0.3087, 0.3472], ["H", "2i", 0.2131, 0.1116, 0.8606], ["H", "2i", 0.1973, 0.5405, 0.9819], ["H", "2i", 0.2129, 0.3233, 0.5503], ["H", "2i", 0.2902, 0.3938, 0.7055], ["H", "2i", 0.4446, 0.4947, 0.6108], ["H", "2i", 0.4237, 0.2915, 0.0304], ["H", "2i", 0.4244, 0.1406, 0.2047], ["N", "2i", 0.3425, 0.7843, 0.244], ["N", "2i", 0.3545, 0.7945, 0.5441], ["N", "2i", 0.45, 0.755, 0.3547]], "relaxed_in": "r²SCAN+rVV10", "starting_structure": "a measured one from the Crystallography Open Database"}, "ground_state": {"method": "r²SCAN+rVV10", "program": "our DFT code", "energy_above_hull_meV_per_atom": 201, "magnetic_order": "none"}, "notes_on_the_results": {"notes": ["The remaining notes are on the crystal's structure and ground state.", "Its volume ends 10% smaller than in the measured structure from which it began. The calculation leaves out thermal and zero-point expansion."]}, "run_times": {"this_property": ["Our DFT code, r²SCAN+rVV10 single point with density of states (54 atoms, 60 k-points, 440-point k-mesh for the density of states): 1.8 min on 16 vCPUs (AMD EPYC)."]}}